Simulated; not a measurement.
{"formula": "Ba3CaIr2O9", "space_group": "P-3m1", "property": "surface energy and work function", "of": {"face": "(0 0 0 1)", "terminations": ["Ca, with Ba at 1.18 Å beneath it as cut", "Ba, with 3 O at 0.15 Å beneath it as cut"]}, "method": {"name": "r²SCAN on a slab", "program": "dft", "known_error": "In our r²SCAN tests on four faces of Fe and Ni, work functions were 0.25 to 1.0 eV too low, and Fe's mean surface energy matched measurement; other magnets' are untested."}, "notes": ["The slab was started in the crystal's magnetic order, and no other was tried at the face.", "The surface stress is rough: in our test on one face of a metal, it went from 0.8 to 1.9 N/m with the mesh and the thickness.", "The moments are sizes, for each element's outermost atoms, however deep those lie. Each is within a sphere whose radius is about 0.4 of its atom's shortest bond, so a change in that bond at the face changes the value by that alone.", "The cut breaks 20.4 Ba–O (2.96 Å) and 10.2 Ca–O (2.24 Å) bonds per nm², for the two new faces together.", "The slab's two sides differ, so its energy and stress are their means, and any pair of numbers is in the order of the terminations.", "The slab is bare and stoichiometric. A learned potential (PET-OMat) chose its cut and starting positions, from which r²SCAN relaxed it, with its middle held. A reconstruction may have been missed, and no other thickness was tried.", "The values leave out spin–orbit coupling.", "The remaining notes are on the crystal's structure and ground state.", "Without a U, r²SCAN can turn an insulating oxide or halide with moments into a metal.", "The magnetic orders were compared without spin–orbit coupling, which is strong on Ir, and can change which is lowest.", "r²SCAN can give a metal moments that are too large, or that the real one lacks, and can choose the wrong order."], "caution": "Some of these results are doubtful; see the notes after them.", "structure": {"cell": {"a": 5.826, "c": 7.165}, "sites": [["Ba", "1a", 0, 0, 0], ["Ba", "2d", "1/3", "2/3", 0.3349], ["Ca", "1b", 0, 0, 0.5], ["Ir", "2d", "1/3", "2/3", 0.8416], ["O", "3e", 0.5, 0, 0], ["O", "6i", 0.1787, 0.8213, 0.6861]], "relaxed_in": "r²SCAN", "starting_structure": "a calculated one from the Materials Project", "slab": {"atoms": 30, "thickness_A": 14.3, "surface_cell": {"a": 5.83, "b": 5.83, "gamma": 120.0}}}, "values": {"mean_surface_energy_J_per_m2": 1.29, "work_function_eV": [1.86, 3.82], "mean_tensile_surface_stress_averaged_over_directions_N_per_m": 0.6, "outer_atoms_move_out_from_slab_middle_A": [{"Ca": -0.15}, {"Ba": -0.09}], "moment_within_spheres_of_topmost_atoms_μB": [{"Ir": 0.57}, {"Ir": 0.95}], "their_moment_within_spheres_in_the_crystal_μB": [{"Ir": 0.8}, {"Ir": 0.8}]}, "ground_state": {"method": "r²SCAN", "program": "dft", "energy_above_hull_meV_per_atom": 2, "magnetic_order": "antiferromagnetic", "kind_of_order_is_decided_in_this_method": false}, "notes_on_the_results": {"notes": ["Those differ slightly, which adds to the error of any difference between the runs, and can by itself fail a check.", "Another cut of this face gives 1.21 J/m².", "The remaining notes are on the crystal's structure and ground state.", "The magnetic order is undecided, since the lowest states are too close to rank with confidence.", "The Ir ions lie on a symmetry axis and, by a rough count from the net moment, may have their d level partly filled, and no run started from a Jahn–Teller distortion that alternates from ion to ion. So r²SCAN could have missed a gap that needs such a distortion, or an order of the orbitals or charges.", "Spin–orbit coupling takes the ground state's density of states at the Fermi level from 0.16 to 0.21 per eV per atom.", "By the formula's charges, its Ir has four 5d electrons, and in an octahedron spin–orbit coupling usually leaves such an ion with no moment (J = 0). So the real crystal may well have no moments on Ir, and no order of them. In our tests K₂OsBr₆ and Ba₂YIrO₆ kept their moments even with the coupling, though both are really non-magnetic (Warzanowski et al., doi:10.1103/PhysRevB.108.125120, 2023; and Hammerath et al., arXiv:1707.06027, 2017)."]}, "run_times": {"this_property": ["The learned potential PET-OMat, first guess at the structure, which DFT may not use (30 atoms): 12 s on 4 vCPUs (AMD EPYC).", "The learned potential PET-OMat, screening and relaxations of candidate slabs, 4 runs: from 87 s (at most 96 atoms, 1 face) to 7.6 min (at most 164 atoms, 6 faces) on 16 vCPUs, summing to 16 min.", "r²SCAN relaxation in a fixed cell (120 atoms, 14 k-points, spin-polarised, cell with vacuum, 9 steps): 9.3 min on 32 vCPUs (Intel Xeon).", "r²SCAN relaxation in a fixed cell, 5 runs (spin-polarised, cell with vacuum): from 3.7 min (60 atoms, 28 k-points, 6 steps) to 16 min (90 atoms, 21 k-points, 9 steps) on 16 vCPUs, summing to 45 min.", "r²SCAN single point, 10 runs (spin-polarised): from 21 s (30 atoms, 500 k-points) to 15 min (90 atoms, 40 k-points, cell with vacuum) on 16 vCPUs, summing to 58 min.", "r²SCAN relaxation in a fixed cell (30 atoms, 49 k-points, spin-polarised, cell with vacuum, 6 steps): 7.7 min on 16 vCPUs (Intel Xeon).", "r²SCAN single point (30 atoms, 100 k-points, spin-polarised, cell with vacuum): 6.9 min on 16 vCPUs (AMD EPYC).", "Together these used 41 vCPU-hours.", "These runs were for 7 cuts of its faces together."]}}